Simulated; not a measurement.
{"material": "I4/mmm In(101) on P6₃/mcm Y₅Si₃(0001)", "family": "joints between two conductors", "design": {"substrate": "Y5Si3", "film": "In", "fit": 1}, "method": "One abrupt interface between two stoichiometric slabs in vacuum, at 0 K, with the film strained to the substrate. Indices are on the axes of each space group's standard setting. Each crystal was relaxed beforehand in r²SCAN+rVV10 in VASP. The learned potential PET-MAD ranked its faces and endings, and with D3 chose the arrangement, and but for magnetic metals and some other magnets set the film's thinning and inner displacements and each slab's far face, which DFT holds as they are. r²SCAN+rVV10 in our DFT code (PAW, 480 eV, dipole correction) relaxed up to 6 Å on each side of the interface, and the same atoms of each slab alone, for up to three pairs of endings. The values are those of the pair with the highest work of separation less the cost of its two cuts, which is the potential's less what the bare slabs gain in DFT.", "check_against_measurements": {"summary": "The works were compared with published values for 30 pairs. The 6 pairs of solid elements, whose values rest on estimated surface energies, were 0.27 J/m² off (root mean square), but the 24 of a metal on a carbide, nitride or boride, mostly measured as liquid drops and then raised by 28% (the median by which the solid metals' calculated surface energies exceed their liquids' measured surface tensions), were 1.3 J/m² too high on average, and their differences hardly beat predicting none (1.15 against 1.26 J/m²). The work functions of 41 faces, nearly all of elements, were 0.31 eV off, and 0.11 eV too low on average. Works between other compounds, and the distance, are unchecked. About a fifth of the library was added after this comparison: most of its magnets, ordered alloys and semimetals, every crystal of over 24 atoms, and those with Pr, Nd or a noble gas.", "properties": {"work of separation": {"bar": "missed, with an error in a change of 1.18 J/m², against a bar of 0.45 and 1.44 for predicting no change", "least_change_taken_as_resolved": "1.45 J/m²"}, "contact potential": {"bar": "missed, with an error in a change of 0.41 eV, against a bar of 0.30 and 0.82 for predicting no change", "least_change_taken_as_resolved": "0.45 eV"}}}, "warnings": ["Nothing tests how far the two crystals would react in time, or whether this interface could be grown. Other faces, endings or oxygen contents can give very different values."], "caution": "Some of these results are doubtful; see the notes after them.", "substrate": {"formula": "Y5Si3", "space_group": "P6_3/mcm", "face": "(0001)", "cells_in_the_ending": 1, "outer_planes_before_relaxing": "Y₂, Y₃Si₃ at 1.6 Å", "on_the_relaxed_bare_face": "each element's outermost atom lies at a depth of 0.0 Å for Y and 1.4 Å for Si", "bare_work_function_eV": 2.42}, "film": {"formula": "In", "space_group": "I4/mmm", "face": "(101)", "cells_in_the_ending": 1, "outer_planes_before_relaxing": "In, In at 2.7 Å", "note": "The lattice lengths are the unstrained crystal's, and the bare levels the strained film's.", "bare_work_function_eV": 3.99}, "fit": "7 cells of In(101) on 1 of Y₅Si₃(0001), with [1-5-1] along [11-20], in 61.6 Å² and 67 atoms; the film is strained by −3.6% and −4.2% in the plane and +6.1% along its normal", "values": {"work_of_separation_J_per_m2": 2.33, "shortest_distance_across_A": 2.79, "contact_potential_eV": 1.56}, "standard_errors": {}, "definitions": {"work_of_separation_J_per_m2": "The energy to part the interface into two relaxed slabs, with the film still strained.", "shortest_distance_across_A": "The shortest distance between an atom of the substrate and one of the film.", "contact_potential_eV": "The film's work function less the substrate's, on the bare faces that join."}, "search": ["the learned potential PET-MAD, with D3's dispersion, relaxed 64 placings of 3 pairs of endings, and has a work of separation of 2.42 J/m² for this one", "Y₅Si₃ ends, before relaxing and in one cell of its face, in Y₂, Y₃Si₃ at 1.6 Å"], "other_endings": ["in the same DFT with Y₅Si₃ ending in Y, Y₃Si₃ at 1.6 Å (the cut goes through a plane of Y₂, and leaves it partly filled, with Y), which ranks 0.48 J/m² behind: contact potential +1.55 eV and work of separation 1.89 J/m², with a bare work function of 2.44 eV for Y₅Si₃ and In–Si nearest across (its joined cell's furthest atom, of In, moved 1.57 Å; less sure, for a rearranged joined cell and a slab that may have changed form)", "in the same DFT with Y₅Si₃ ending in Y₃Si₃, Y₂ at 1.6 Å, which ranks 0.87 J/m² behind: contact potential +0.28 eV and work of separation 1.50 J/m², with a bare work function of 3.70 eV for Y₅Si₃ and In–Si nearest across (its joined cell's furthest atom, of In, moved 1.80 Å; less sure, for a rearranged joined cell)"], "bonding": "shortest distance across 2.79 Å (In–Si, the film's atom first); contacts within 1.17 times their covalent radii and 0.7 Å of both atoms' shortest: In–Si 4.9 per nm² at 2.79–2.90 Å, In–Y 37.3 per nm² at 3.15–3.83 Å", "structure": {"cell_A": [[8.437, 0.0, 0.0], [-4.218, 7.307, 0.0], [0.0, 0.0, 38.4]], "symbols": "Y Y Y Si Si Si Y Y Y Y Y Si Si Si Y Y Y Y Y Si Si Si Y Y Y Y Y Si Si Si Y Y In In In In In In In In In In In In In In In In In In In In In In In In In In In In In In In In In In In", "substrate_atoms": 32, "positions_from_the_learned_potential_A": [[-3.08, 5.34, 7.08], [1.95, 7.3, 7.08], [1.13, 1.97, 7.08], [6.86, 2.73, 7.17], [-1.06, 7.31, 7.16], [2.64, 4.57, 7.17], [-0.0, 4.87, 8.41], [4.22, 2.43, 8.41], [-1.04, 1.81, 10.12], [-2.13, 7.31, 10.11], [3.17, 5.5, 10.11], [-2.57, 4.45, 10.09], [5.14, 0.0, 10.09], [1.65, 2.86, 10.09], [4.22, 2.44, 11.68], [-0.0, 4.87, 11.68], [-3.19, 5.52, 13.26], [6.38, 0.0, 13.27], [1.03, 1.79, 13.27], [-1.65, 2.87, 13.3], [3.32, 0.0, 13.3], [2.56, 4.44, 13.3], [-0.0, 4.87, 14.88], [4.22, 2.45, 14.88], [-1.03, 1.79, 16.37], [2.09, 0.01, 16.33], [3.18, 5.52, 16.34], [-2.53, 4.39, 16.33], [5.07, 0.01, 16.31], [1.69, 2.93, 16.32], [4.26, 2.51, 18.19], [-0.07, 4.82, 18.19], [6.8, 1.51, 31.32], [-0.44, 2.92, 28.5], [0.17, 1.19, 25.69], [6.67, 1.76, 22.99], [4.16, 2.74, 21.52], [-3.44, 6.73, 31.32], [1.97, 0.83, 28.5], [-1.64, 6.41, 25.69], [0.28, 0.13, 21.37], [2.0, 7.28, 18.86], [-1.03, 4.65, 31.32], [0.17, 6.05, 28.5], [0.77, 4.32, 25.69], [-0.2, 4.71, 21.53], [-3.22, 5.61, 18.88], [1.38, 2.56, 31.32], [2.58, 3.96, 28.5], [3.18, 2.23, 25.69], [1.42, 2.54, 23.09], [6.88, 2.6, 19.92], [3.79, 0.47, 31.32], [4.99, 1.87, 28.5], [5.59, 0.15, 25.69], [3.64, 0.12, 22.98], [1.15, 1.89, 18.9], [1.98, 5.69, 31.32], [3.18, 7.09, 28.5], [3.78, 5.36, 25.69], [2.36, 5.74, 22.91], [3.25, 0.03, 19.91], [4.39, 3.6, 31.32], [-2.85, 5.0, 28.5], [6.19, 3.28, 25.69], [-2.87, 5.03, 23.05], [2.57, 4.63, 19.92]], "relaxed_positions_A": [[-3.08, 5.34, 7.08], [1.95, 7.3, 7.08], [1.13, 1.97, 7.08], [6.86, 2.73, 7.17], [-1.06, 7.31, 7.16], [2.64, 4.57, 7.17], [-0.0, 4.87, 8.41], [4.22, 2.43, 8.41], [-1.04, 1.81, 10.12], [-2.13, 7.31, 10.11], [3.17, 5.5, 10.11], [-2.57, 4.45, 10.09], [5.14, 0.0, 10.09], [1.65, 2.86, 10.09], [4.22, 2.44, 11.68], [0.0, 4.87, 11.68], [-3.19, 5.53, 13.24], [6.37, 0.0, 13.26], [1.04, 1.8, 13.25], [-1.67, 2.89, 13.3], [3.33, 0.0, 13.3], [2.56, 4.44, 13.31], [-0.02, 4.86, 14.88], [4.24, 2.45, 14.88], [-1.03, 1.78, 16.4], [2.09, 0.03, 16.32], [3.15, 5.5, 16.33], [-2.52, 4.38, 16.36], [5.05, 0.0, 16.33], [1.7, 2.94, 16.36], [4.28, 2.53, 18.23], [-0.11, 4.85, 18.23], [6.83, 1.42, 31.37], [-0.41, 2.82, 28.56], [0.19, 1.09, 25.74], [6.76, 1.81, 23.03], [4.2, 2.75, 21.6], [-3.41, 6.64, 31.37], [2.0, 0.73, 28.56], [-1.62, 6.31, 25.74], [0.26, 0.13, 21.35], [1.94, 7.28, 18.89], [-1.0, 4.55, 31.37], [0.19, 5.95, 28.56], [0.79, 4.22, 25.74], [-0.2, 4.71, 21.57], [-3.27, 5.7, 18.83], [1.41, 2.46, 31.37], [2.6, 3.86, 28.56], [3.21, 2.14, 25.74], [1.46, 2.5, 23.14], [6.91, 2.54, 19.96], [3.82, 0.37, 31.37], [5.01, 1.78, 28.56], [5.62, 0.05, 25.74], [3.74, 0.11, 23.05], [1.18, 1.95, 18.93], [2.01, 5.59, 31.37], [3.21, 7.0, 28.56], [3.81, 5.27, 25.74], [2.39, 5.77, 22.95], [3.18, 0.04, 19.99], [4.42, 3.51, 31.37], [-2.82, 4.91, 28.56], [6.22, 3.18, 25.74], [-2.91, 5.09, 23.14], [2.59, 4.67, 19.97]], "largest_force_eV_per_A": 0.023}, "notes_on_the_results": {"warnings": ["The joined cell has rearranged, moving an atom of In in In by 2.0 Å, and another search could end elsewhere.", "The calculated cell of In differs in shape from its measured one by over 5%, so the fit and the strains may not be the real crystal's."]}, "run_times": ["structure search with the learned potential PET-MAD and D3 (67 atoms): 220 s on 16 vCPUs (AMD EPYC).", "r²SCAN+rVV10 relaxation of a slab in our DFT code, 6 runs (32 to 67 atoms): 48 to 102 s each on 16 vCPUs (AMD EPYC, Intel Xeon).", "r²SCAN+rVV10 single point of a slab in our DFT code, 7 runs (32 to 67 atoms): 11 to 150 s each on 16 vCPUs (AMD EPYC, Intel Xeon).", "r²SCAN+rVV10 relaxation of a slab in our DFT code (32 atoms): 88 s on 16 vCPUs (Intel Xeon)."]}